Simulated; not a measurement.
{"formula": "Mg3Au2Ga3", "space_group": "Cmcm", "property": "Mössbauer parameters", "of": {"nucleus": "197Au"}, "method": {"name": "r²SCAN", "program": "dft", "known_error": "Those of linear gold(I) were 11 to 38% too small, and those of square-planar gold(III) up to 1.9 mm/s off, most of all where the measured one is near zero."}, "notes": ["Spin–orbit coupling is left out, which can move the gradients at and beside Au. In our tests it moved some heavy elements' by next to nothing, and Bi's in Bi₂Se₃ by over half.", "The line was fitted to shifts from −1.47 to +2.45 mm/s, so one outside that range may be further off."], "structure": {"cell": {"a": 4.231, "b": 9.784, "c": 14.47}, "sites": [["Mg", "4c", 0, 0.1573, 0.25], ["Mg", "8f", 0, 0.4271, 0.1193], ["Au", "8f", 0, 0.2863, 0.612], ["Ga", "4c", 0, 0.8779, 0.25], ["Ga", "8f", 0, 0.1195, 0.035]], "relaxed_in": "r²SCAN", "starting_structure": "a calculated one from the Alexandria database"}, "values": {"sites": {"Au": {"isomer_shift_mm_per_s": null, "quadrupole_splitting_mm_per_s": 1.86, "Vzz_1e21_V_per_m2": 17.2, "asymmetry": 0.34, "Vzz_axis": "towards a neighbouring Ga"}}}, "ground_state": {"method": "r²SCAN", "program": "dft", "energy_above_hull_meV_per_atom": 24, "magnetic_order": "none"}, "notes_on_the_results": {"notes": ["The parameters are for atoms at rest. Velocities are for the γ ray of 77.3 keV. The splitting has the sign of eQVzz, for the ground level's tabulated quadrupole moment Q of +547 mb (Stone, IAEA, INDC(NDS)-0833, 2021).", "At Au the isomer shift comes out as +4.97 mm/s.", "By Löwdin's projections in the DFT code, Au's d orbitals hold 9.64 electrons, and dxy + dx²−y² − (dxz + dyz)/2 − dz² is −0.03, with z along the axis of Vzz. These counts move charge from anions to cations, so they compare only between sites with like neighbours, and to about 0.03 electron. A positive imbalance makes Vzz more positive, but uneven p orbitals, which aren't counted, often outweigh it.", "The isomer shift is against a source in Pt, from the density at the nucleus by a straight line that is fitted to the measured shifts of 12 sites. It misses those by nearly a fifth of their range, so the shift isn't given as a value."]}, "run_times": {"this_property": ["r²SCAN single point with electric field gradients (16 atoms, 768 k-points): 1.9 min on 4 vCPUs (Intel Xeon).", "r²SCAN single point with electric field gradients on a coarser k-mesh as a check (16 atoms, 324 k-points): 97 s on 4 vCPUs (Intel Xeon).", "r²SCAN single point (16 atoms, 324 k-points): 24 s on 16 vCPUs (AMD EPYC).", "Together these used 20 vCPU-minutes."]}}